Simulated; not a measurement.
{"formula": "Ni8GaSb2", "space_group": "C2/m", "property": "Bader charges", "method": {"name": "r²SCAN, with Bader's analysis of the density", "program": "our DFT code", "known_error": "In our tests on over 100 crystals, our DFT code's and VASP's mean charges of an element differed by 0.01 e in the median, and by about 0.3 e at most, in perchlorates, where our DFT code's match a calculation with all the electrons."}, "notes": ["Sites are numbered by element in the order of the structure's list, and are given only where an element's atoms differ by 0.05 e or more.", "A Bader charge is not an oxidation state: in a salt it's usually smaller, and in an alloy it also counts how the atoms share the space.", "Our own script averages the atoms' charges, and gives any maximum of the density on a bond between two like atoms of a non-metal or metalloid to those atoms.", "Electrons between the atoms, as in an electride, count as an atom's unless the density has a maximum there.", "The values leave out spin–orbit coupling."], "values": {"mean_charges_e": {"Ni": -0.11, "Ga": 0.4, "Sb": 0.24}, "charges_of_unlike_sites_e": {"Ni1": -0.11, "Ni2": -0.14, "Ni3": -0.08, "Ni4": -0.11}, "mean_basin_volumes_Å3": {"Ni": 11.6, "Ga": 11.8, "Sb": 17.4}}, "structure": {"cell": {"a": 13.701, "b": 3.736, "c": 5.814, "beta": 110.7}, "sites": [["Ni", "4i", 0.0786, 0, 0.4471], ["Ni", "4i", 0.1655, 0, 0.92], ["Ni", "4i", 0.3565, 0, 0.7986], ["Ni", "4i", 0.468, 0, 0.2596], ["Ga", "2a", 0, 0, 0], ["Sb", "4i", 0.2989, 0, 0.3341]], "relaxed_in": "r²SCAN", "starting_structure": "a calculated one from the Alexandria database"}, "ground_state": {"method": "r²SCAN", "program": "our DFT code", "energy_above_hull_meV_per_atom": 105, "magnetic_order": "none"}, "run_times": {"this_property": ["Our DFT code, r²SCAN single point with Bader charges (11 atoms, 648 k-points): 15 s on 16 vCPUs (AMD EPYC)."]}}